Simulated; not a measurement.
{"formula": "Sn2O(SO4)", "space_group": "P-42_1c", "property": "point defect", "of": {"defect": "Sn vacancy", "site": ["Sn", "8e", 0.005, 0.1618, 0.1337]}, "method": {"name": "r²SCAN supercell at one k-point, searched from several starting structures in PBEsol, corrected for its size, and set against HSE06's band edges", "program": "VASP 6.6.1, with our DFT code for the band edges and the permittivity, and pydefect 0.10.1 for the correction"}, "notes": ["The band edges are HSE06's, by our DFT code, 4.6 eV apart. Aligned by the mean electrostatic potential, HSE06's valence-band top lies 0.38 eV below r²SCAN's, and its conduction-band bottom 0.27 eV above r²SCAN's, whose gap is 3.94 eV with the supercell's settings. These values leave out spin–orbit coupling, which narrows the ground state's gap by 0.02 eV. Unless it is said below, a deep level stays put while those edges move, so its depth changes by that edge's shift.", "Only the nearest neighbours are listed, so longer bonds may be left out.", "The remaining notes are on the crystal's structure and ground state.", "The gap in r²SCAN is typically 20 to 30% too narrow, by our tests."], "caution": "Some of these results are doubtful; see the notes after them.", "values": {"stable_charges": null, "transition_levels": null, "formation_energy_with_fermi_level_at_valence_band_top_eV": null, "formation_energy_with_fermi_level_in_mid_gap_eV": null}, "structure": {"cell": {"a": 10.979, "c": 8.974}, "sites": [["Sn", "8e", 0.005, 0.1618, 0.1337], ["Sn", "8e", 0.0154, 0.2896, 0.757], ["S", "8e", 0.2072, 0.7925, 0.5078], ["O", "8e", 0.0169, 0.1266, 0.8881], ["O", "8e", 0.102, 0.8322, 0.5989], ["O", "8e", 0.1521, 0.321, 0.438], ["O", "8e", 0.1583, 0.7151, 0.0055], ["O", "8e", 0.1653, 0.1871, 0.65]], "relaxed_in": "r²SCAN", "starting_structure": "a calculated one from the Materials Project"}, "ground_state": {"method": "r²SCAN", "program": "our DFT code", "energy_above_hull_meV_per_atom": 164, "magnetic_order": "none"}, "notes_on_the_results": {"notes": ["Charges from +2 to −2 were calculated, in a supercell of 128 atoms whose images lie 14.2 Å apart. There, at one mean-value k-point, away from Γ, VASP relaxed 41 defect structures with PBEsol, and then, with r²SCAN, the best at each charge that the defect held. A relaxation stops, often at its first step in the second functional, once it is predicted to gain under 4 meV more in the first or 8 meV in the second, and that gain is counted. One that runs out of steps may have up to 50 meV left. The size correction (after Kumagai and Oba) uses a static permittivity of 15.7 to 17.3 by axis. Of two sites it is on the one that is lowest at a charge of −2, by 0.01 eV in PBEsol. Its other charges were started only there, and on another site its levels may differ.", "The defect's levels aren't settled, since at a charge of +2 the whole cell rearranged.", "The study goes on without counting those runs of the defect, so none of the numbers below is settled. As the Fermi level rises through the gap, the defect's charge goes from +2 to +1, then 0, then −2. (+2/+1) lies 0.25 eV above the valence-band top and 4.35 eV below the conduction-band bottom. (+1/0) lies 0.67 eV above the valence-band top and 3.92 eV below the conduction-band bottom. (0/−2) lies 1.52 eV above the valence-band top and 3.07 eV below the conduction-band bottom. It takes more than one electron at once (negative U), and there the charge −1 lies 0.10 eV higher.", "At a charge of −2, its 4 nearest O (at first 2.16 to 2.52 Å away) move about 0.15 Å outwards. At a charge of 0, one O atom nearby moves 1.4 Å, and then has 1 S at 1.55 Å and 1 Sn at 2.06 Å, while one other O atom moves 1.0 Å. At a charge of +1, with one unpaired electron and 48% of the atoms' spin on one Sn, one O atom nearby moves 1.4 Å, and then has 1 S at 1.56 Å and 1 Sn at 2.05 Å, while one other O atom moves 1.0 Å. At a charge of +2, one O atom nearby moves 1.6 Å towards the site, and then has 1 S at 1.45 Å, while 2 other O atoms move 0.8 to 1.4 Å.", "Formation energy, not settled: −1.18 eV with the Fermi level in mid-gap (−0.54 eV at the valence-band top and −5.77 eV at the conduction-band bottom), under the conditions of growth that favour the defect most, with a chemical potential, counted from the element at 0 K, of −2.16 eV for Sn, in equilibrium with elemental S, solid SnO₂ from the Materials Project and solid Sn(SO₄)₂ from the Materials Project. Where the energy is below zero, the defect would form until it had moved the Fermi level. These energies put the crystal 164 meV per atom above its competing phases of other formulas, so it is taken as level with them, which narrows the chemical potentials' range or fixes them.", "At a charge of 0 the defect can capture an electron from the conduction-band bottom, which frees 2.97 eV. Its luminescence isn't settled, since its levels aren't, so these numbers are only for information. The atoms then move, by 10.5 amu^½ Å in mass-weighted distance, and give 2.14 eV to phonons, so the emission peaks at 0.83 eV. Of that relaxation, 0.31 eV is the correction for the cell's size, mostly for the ions' polarisation beyond it. The motion and its forces are only those within the cell. By the forces that set off that motion, the phonons' mean energy is 50 meV, and so the Huang–Rhys factor is 43. That makes the band 0.77 eV wide at half its height in the cold, and 0.89 eV at 300 K. The two states' parabolas cross 0.08 eV up, which is the classical barrier to capture without light. Any error in HSE06's gap passes into these energies. This capture is at the level (0/−1), 1.62 eV above the valence-band top and 2.97 eV below the conduction-band bottom. That isn't among the levels above, since the state at a charge of −1 misses being stable by 0.10 eV where it comes nearest. In that state, with one unpaired electron and 49% of the atoms' spin on one Sn, its 4 nearest O (at first 2.16 to 2.52 Å away) move about 0.25 Å outwards.", "At a charge of +2 at least one starting structure didn't settle, or rearranged the whole cell, and is left out. At a charge of 0 or above, the vacancy's holes can bond the anions around it in many ways. So further starting structures brought those anions together, or moved one towards the empty site. The most promising new structures, if any, were also relaxed in r²SCAN, and count where it finds them clearly lower. A still lower one isn't ruled out. That near the valence-band top, and at so high a charge, (+2/+1) may not lie in the gap at all, given the error of the correction for the cell's size.", "These further numbers aren't settled. Another state at a charge of +2 isn't counted, since the whole cell rearranged. If it is counted, then by r²SCAN's own states, at +2, +1, 0, −1 and −2, (+2/0) lies 1.10 eV above the valence-band top.", "The remaining notes are on the crystal's structure and ground state.", "Learned potentials relaxed some other structures of this formula and put them higher, and DFT didn't calculate them, so one may still be lower."], "on_the_method": {"known_error": "This sort of defect wasn't checked systematically, but donors' levels deeper than 0.1 eV were 0.4 eV from measured ones on average, and anion vacancies' 0.6 eV; formation energies were 0.5 eV off for Schottky and Frenkel pairs, nearly all in halides, and a like calculation of neutral oxygen vacancies was 0.8 eV off."}}, "run_times": {"this_property": ["Our DFT code, r²SCAN single point, 2 runs (64 atoms): 30 s (3×3×3 k-mesh) and 2.2 min (54 k-points) on 4 vCPUs (Intel Xeon).", "Our DFT code, HSE06 single point (64 atoms, 4 k-points): 5.3 min on 32 vCPUs (Intel Xeon).", "Our DFT code, r²SCAN single point with band energies (64 atoms, 16 k-points, bands at 4 k-points): 25 s on 16 vCPUs (Intel Xeon).", "Our DFT code, r²SCAN DFPT Γ-point phonons, permittivity and Born charges with their ground state (64 atoms, 3×3×3 k-mesh, further k-points of its own for the field's response): 9.2 min on 16 vCPUs (AMD EPYC).", "pydefect, finite-size charge corrections, 41 runs: 2 to 3 s each on 4 vCPUs, summing to 1.8 min.", "Its runs, timed or not, include those on the perfect crystal, and any on an element, but not those behind its hull of competing phases."]}}